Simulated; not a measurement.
{"formula": "Ca2Pd2Bi", "space_group": "Immm", "property": "plasma frequency and Fermi velocity", "method": {"name": "r²SCAN", "program": "The DFT code and BoltzTraP2 26.3.1", "known_error": "In our tests on 28 metals, its plasma frequencies missed the measured ones by 13% in the median and were mostly too high, most of all in the magnets Fe and FeSn, at 1.7 and 2.6 times the measured."}, "notes": ["BoltzTraP2 interpolated the bands from 1976 irreducible k-points. The sums over the Fermi surface are at 300 K, without spin–orbit coupling. The plasma frequency is Drude's, unscreened. All electrons are taken to have one mean free path λ, which isn't calculated. Correlations that make electrons heavier are left out."], "structure": {"cell": {"a": 4.613, "b": 5.918, "c": 8.608}, "sites": [["Ca", "4i", 0, 0, 0.2981], ["Pd", "4g", 0, 0.2742, 0], ["Bi", "2b", 0, 0.5, 0.5]], "relaxed_in": "r²SCAN", "starting_structure": "a calculated one from the Alexandria database"}, "values": {"plasma_frequency_eV": 3.76, "rms_fermi_velocity_1e5_m_per_s": 5.61, "resistivity_times_mean_free_path_1e-16_ohm_m2": 24.0, "lowest_plasma_frequency_eV": 0.63, "highest_plasma_frequency_eV": 5.69, "resistivity_times_mean_free_path_along_best_axis_1e-16_ohm_m2": 12.3, "resistivity_times_mean_free_path_along_worst_axis_1e-16_ohm_m2": 480}, "ground_state": {"method": "r²SCAN", "program": "dft", "energy_above_hull_meV_per_atom": 48, "magnetic_order": "none"}, "notes_on_the_results": {"notes": ["The plasma frequency is 5.69 eV along a, 3.12 along b and 0.63 along c, with a root mean square of 3.76. On their own k-mesh, these sums have 0.40 states per eV and atom at the Fermi level.", "The resistivity times λ is 12.3 × 10⁻¹⁶ Ω m² along a, 24.1 along b and 480 along c, with a harmonic mean of 24.0."]}, "run_times": {"this_property": ["r²SCAN single point with band energies, 2 runs (5 atoms, 576 k-points): 18 s (bands at 110 k-points) and 21 s (bands at 283 k-points) on 4 vCPUs (AMD EPYC).", "r²SCAN single point with band energies, 5 runs (5 atoms, 576 k-points): from 11 s (bands at 724 k-points) to 18 s (bands at 1,976 k-points) on 16 vCPUs (AMD EPYC), summing to 67 s.", "BoltzTraP2, band interpolation and Boltzmann transport, 4 runs (5 atoms, 2 bands): from 4 s (110 irreducible k-points) to 24 s (1,976 irreducible k-points) on 4 vCPUs (AMD EPYC), summing to 38 s.", "Together these used 23 vCPU-minutes."]}}